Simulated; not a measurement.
{"formula": "MgV2Ir3Sb3", "space_group": "Cc", "property": "band gap", "method": {"name": "HSE06, without phonons or spin–orbit coupling, but for the values that name the coupling", "program": "dft", "known_error": "In our tests on nine compounds of Pd, Pt or Ir without moments, none an oxide, fluoride or chloride, HSE06 missed the measured gap by 0.3 eV on average, either way."}, "notes": ["In our tests on eight semiconductors of Ru or Ir, HSE06's gaps were 0.3 eV wider than measured on average, and r²SCAN's were the nearer in six.", "HSE06's band edges were sought on its k-mesh, at points where the ground state's bands lie at or near their edges, and where its own levels pointed to a narrower gap. So a place that symmetry doesn't fix is usually taken from those bands, and is only rough.", "The change that spin–orbit coupling makes to the gap is from HSE06 made self-consistent with it.", "Coordinates of k are in the reciprocal axes of the conventional cell."], "caution": "The crystal's structure or ground state is in some doubt; see the notes after the results.", "structure": {"cell": {"a": 7.468, "b": 12.908, "c": 7.493, "beta": 109.67}, "sites": [["Mg", "4a", 0, 0.0855, 0], ["V", "4a", 0.0018, 0.2513, 0.5078], ["V", "4a", 0.0069, 0.4163, 0.0078], ["Ir", "4a", 0.3616, 0.4039, 0.1126], ["Ir", "4a", 0.3722, 0.2391, 0.6403], ["Ir", "4a", 0.3982, 0.0836, 0.1393], ["Sb", "4a", 0.2443, 0.0768, 0.7599], ["Sb", "4a", 0.2499, 0.2449, 0.2626], ["Sb", "4a", 0.2649, 0.4192, 0.7463]], "relaxed_in": "r²SCAN", "starting_structure": "a calculated one from the Open Quantum Materials Database"}, "values": {"band_gap_eV": 1.17, "gap_type": "indirect, but nearly direct", "valence_top_at": "near k = (0.64, 0, −0.05)", "conduction_bottom_at": "zone-boundary point k = (0, 1, 0)", "least_direct_gap_eV": 1.18, "least_direct_gap_at": "zone-boundary point k = (0, 1, 0)", "band_gap_with_spin_orbit_eV": 1.05, "gap_type_with_spin_orbit": "indirect", "least_direct_gap_with_spin_orbit_eV": 1.14}, "ground_state": {"method": "r²SCAN", "program": "dft", "energy_above_hull_meV_per_atom": 0, "band_gap_eV": 0.49, "band_gap_with_spin_orbit_eV": 0.41, "magnetic_order": "none"}, "notes_on_the_results": {"notes": ["The coupling changes the ground state's gap by at most a third, and on average narrows its direct gaps by under a third of the least one, so the bands are taken not to be inverted by it.", "The remaining notes are on the crystal's structure and ground state.", "The ground state's band edges weren't searched for again with spin–orbit coupling, so its gap with that may be too wide."]}, "run_times": {"this_property": ["HSE06 single point with band energies (18 atoms, 60 k-points, bands at 6 k-points): 93 s on 32 vCPUs (Intel Xeon).", "HSE06 single point with band energies, 2 runs (18 atoms): 34 s (18 k-points, bands at 6 k-points) and 44 s (3×3×3 k-mesh, bands at 7 k-points) on 16 vCPUs (AMD EPYC).", "HSE06+SOC single point with band energies (18 atoms, 3×3×3 k-mesh, bands at 2 k-points): 3.5 min on 32 vCPUs (AMD EPYC).", "Together these used 3.0 vCPU-hours."]}}